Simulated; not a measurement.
{"formula": "TlAuTc2O8", "space_group": "C2/m", "property": "refractive index and optical absorption", "method": {"name": "r²SCAN+rVV10 by independent particles, moved to HSE06's gap, without excitons, local fields, phonons or spin–orbit coupling", "program": "dft", "known_error": "In our tests on 54 crystals with direct gaps over 1.2 eV, it missed the refractive index measured below the gap by 3% on average, while Abbe numbers were about a quarter too high, and absorption near the edge was often only half the measured."}, "notes": ["If p, d or f levels of Tl and Au form a band edge, spin–orbit coupling mixes them, which can brighten a weak or forbidden transition, though not one that parity forbids.", "The onsets share the error of HSE06's gap. In our tests on 150 semiconductors to which it gave 1 to 4 eV, HSE06 missed the measured gap by 0.3 eV on average, and was up to about 1 eV too narrow in ionic ones.", "Coordinates of k are in the reciprocal axes of the conventional cell.", "The remaining notes are on the crystal's structure and ground state.", "With spin–orbit coupling a gap in r²SCAN+rVV10 is usually too narrow, so it needn't be nearer the real one than the gap without."], "caution": "Some of these results are doubtful; see the notes after them.", "structure": {"cell": {"a": 10.956, "b": 5.568, "c": 6.776, "beta": 113.43}, "sites": [["Tl", "2a", 0, 0, 0], ["Au", "2d", 0, 0.5, 0.5], ["Tc", "4i", 0.2099, 0, 0.6883], ["O", "4i", 0.1775, 0, 0.4182], ["O", "4i", 0.3776, 0, 0.8306], ["O", "8j", 0.1351, 0.2489, 0.7494]], "relaxed_in": "r²SCAN+rVV10", "starting_structure": "a calculated one from the Alexandria database"}, "values": {"refractive_index_at_long_wavelengths": 2.51, "electronic_permittivity": 6.31, "refractive_index_at_589_nm": 3.53, "refractive_index_at_589_nm_by_polarisation": {"at 4° from c": 2.42, "nearly perpendicular to the bc plane": 2.98, "along b": 4.77}, "birefringence_at_long_wavelengths": 0.405, "birefringence_at_589_nm": 2.351, "abbe_number": null, "onset_of_direct_absorption_at_1_per_μm_eV": 1.65, "onset_above_band_gap_eV": 0.05, "onset_of_direct_absorption_at_10_per_μm_eV": 2.14, "direct_absorption_at_589_nm_per_μm": 4.9, "efficiency_of_an_ideal_solar_cell_0.5_μm_thick_by_direct_absorption_percent": 27.8}, "ground_state": {"method": "r²SCAN+rVV10", "program": "dft", "energy_above_hull_meV_per_atom": 75, "magnetic_order": "none"}, "notes_on_the_results": {"notes": ["Every transition is moved up by 0.71 eV, which makes the least direct gap 1.63 eV, as in HSE06. The band gap in HSE06 is 1.59 eV, and without phonons nothing is absorbed between the two.", "The transition across r²SCAN+rVV10's least direct gap, at a point near k = (0, 0.48, 0.5), is weak: its Kane energy 2|p|²/m is 0.02 eV, as a mean over polarisations. No transition at that point up to 3.0 eV higher has a mean Kane energy of 1 eV.", "The polarisations' onsets lie close together: their spread, from where one reaches 1 per μm to where all do, is 0.04 eV.", "Up to 9 eV, the mean ε₂, smoothed by 0.1 eV, has 5 peaks, of which the lowest in energy and the most prominent are 7.7 at 2.3 eV, 5.3 at 4.1 eV, 5.3 at 5.3 eV and 6.5 at 8.6 eV.", "Light of 589 nm lies above the direct gap, so the index there is the real part of a complex one, which we haven't tested and which can change fast with the wavelength. The mean index doesn't rise from 656 nm to 486, where it is 2.96 and 2.08, so it has no Abbe number.", "Sunlight (AM1.5G) offers 25.8 mA/cm² above the band gap of 1.59 eV, of which a film 500 nm thick on a mirror, with no reflection at its front, absorbs 23.4. With only the radiative loss of a perfect absorber with that gap, a film's efficiency would be 27.8%.", "Spin–orbit coupling, which is left out, narrows the least direct gap by 0.14 eV, and may move the onsets by as much.", "The remaining notes are on the crystal's structure and ground state.", "In our tests on compounds of Rh, Ir, Pd, Pt or Au with oxygen or a halogen, so narrow a gap in r²SCAN+rVV10 was typically 45 to 65% narrower than HSE06's, which may itself be too wide."]}, "run_times": {"this_property": ["HSE06 single point with band energies (12 atoms, 72 k-points, bands at 5 k-points): 12 s on 16 vCPUs (AMD EPYC).", "r²SCAN+rVV10 single point with independent-particle optics (12 atoms, 200 k-points, 100-point k-mesh for the optics, 105 bands, k·p interpolation between the k-points): 22 s on 16 vCPUs (Intel Xeon).", "r²SCAN+rVV10 single point with independent-particle optics (12 atoms, 200 k-points, 1 k-point for the optics, 27 empty bands): 18 s on 16 vCPUs (Intel Xeon).", "Together these used 14 vCPU-minutes."]}}